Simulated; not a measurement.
{"formula": "Zr2CuGe4", "space_group": "Cmcm", "property": "relaxed structure and formation energy", "method": {"name": "r²SCAN", "program": "dft", "known_error": "On alloys and other crystals with few anions or none in our tests, it missed measured formation enthalpies by 0.05 eV per atom and volumes by 1.5% on average. Its competing phases and elements may have used one too. Put on one zero, their energies agreed within 0.13 meV per atom in nine of ten, but about one magnetic run in fifty ended in another state."}, "notes": ["A learned potential took the relaxation's first steps, and DFT finished it. No distortion of lower symmetry was looked for, except any that an order of spins or orbitals brings, so the crystal may be unstable against one.", "The hull is built from a list of measured and predicted phases of these elements, in the same method. Most of those were relaxed by a learned potential and then loosely by DFT, which in a few left the potential's cell as it was.", "In our tests the cohesive energies of 22 transition metals missed by 0.4 eV per atom on average, and a compound carries its elements' errors in proportion.", "The states at the Fermi level are averaged over about 0.1 eV.", "A label such as Zr1 counts that element's sites, in the structure's order.", "The formation energy is relative to ω-Zr (lower in r²SCAN than its usual form), fcc Cu and diamond Ge.", "Our list of phases has no other structure of this formula, so none was compared."], "values": {"formation_energy_eV_per_atom": -0.564, "energy_above_hull_meV_per_atom": 0, "cohesive_energy_eV_per_atom": 4.96, "band_gap_eV": 0.0, "states_at_fermi_level_per_eV_per_atom": 0.27, "unenhanced_sommerfeld_coefficient_mJ_per_K2_per_mol_of_atoms": 0.65, "density_g_per_cm3": 7.39, "volume_Å3_per_atom": 17.22, "magnetic_order": "none", "dimensions_of_bonding": 3, "is_polar": false, "nearest_neighbours_Å": {"Cu–Ge": 2.45, "Ge–Ge": 2.59, "Zr–Ge": 2.77}, "neighbours": {"Zr1": "10 Ge (4 at 2.77, 4 at 2.91 and 2 at 3.14 Å) and 6 Zr (2 at 3.73, 2 at 3.78 and 2 at 3.80 Å)", "Zr2": "8 Ge (4 at 2.81 and 4 at 2.88 Å) and 4 Cu (2 at 3.07 and 2 at 3.08 Å) [distorted cuboctahedron]", "Cu": "4 Ge (2 at 2.45 and 2 at 2.46 Å), 4 Cu at 2.68 Å and 4 Zr (2 at 3.07 and 2 at 3.08 Å) [cuboctahedron]", "Ge1": "4 Cu (2 at 2.45 and 2 at 2.46 Å) and 4 Zr at 2.81 Å", "Ge2": "2 Ge at 2.59 Å and 6 Zr (4 at 2.77 and 2 at 3.14 Å)", "Ge3 and Ge4": "4 Ge at 2.68 Å and 4 Zr at 2.88 to 2.91 Å"}, "lowest_mixture_of_other_formulas": [{"formula": "ZrCuGe2", "space_group": "P4/nmm", "share_of_atoms": 0.571, "formation_energy_eV_per_atom": -0.508, "structure_is_from": "the Materials Project"}, {"formula": "ZrGe2", "space_group": "Cmcm", "share_of_atoms": 0.429, "formation_energy_eV_per_atom": -0.625, "structure_is_from": "the Materials Project"}], "energy_above_that_mixture_meV_per_atom": -5}, "structure": {"cell": {"a": 3.798, "b": 33.625, "c": 3.776}, "sites": [["Zr", "4c", 0, 0.0479, 0.25], ["Zr", "4c", 0, 0.322, 0.25], ["Cu", "4c", 0, 0.7499, 0.25], ["Ge", "4c", 0, 0.2035, 0.25], ["Ge", "4c", 0, 0.4737, 0.25], ["Ge", "4c", 0, 0.6133, 0.25], ["Ge", "4c", 0, 0.8864, 0.25]], "relaxed_in": "r²SCAN", "before_relaxation": {"source": "a calculated one from the Materials Project", "space_group": "Cmcm", "cell": {"a": 3.837, "b": 33.559, "c": 3.812}, "sites": [["Zr", "4c", 0, 0.0472, 0.25], ["Zr", "4c", 0, 0.3224, 0.25], ["Cu", "4c", 0, 0.7499, 0.25], ["Ge", "4c", 0, 0.2024, 0.25], ["Ge", "4c", 0, 0.4728, 0.25], ["Ge", "4c", 0, 0.6129, 0.25], ["Ge", "4c", 0, 0.8868, 0.25]]}}, "notes_on_the_results": {"notes": ["The relaxed crystal is itself among the listed phases, one from the Materials Project, and the Materials Project or the COD lists a sample in its space group.", "No lower state came from starting with parallel spins."]}, "run_times": {"relaxation_and_ground_state": ["r²SCAN single point, 2 runs (14 atoms): 21 s (160 k-points, light settings) and 28 s (42 k-points, spin-polarised) on 4 vCPUs (Intel Xeon).", "r²SCAN single point, 3 runs (14 atoms): from 11 s (160 k-points, spin-polarised, light settings) to 13 s (400 k-points) on 16 vCPUs (AMD EPYC), summing to 35 s.", "r²SCAN relaxation, 2 runs (14 atoms): 20 s (180 k-points, 6 steps) and 24 s (400 k-points, 4 steps) on 16 vCPUs (AMD EPYC).", "r²SCAN single point with band energies (14 atoms, 216 k-points, bands at 189 k-points): 18 s on 16 vCPUs (AMD EPYC).", "Together these used 29 vCPU-minutes."]}}